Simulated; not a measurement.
{"material": "Fd-3m YIr₂(111) on P4/mmm TiAl(001)", "family": "joints between two conductors", "design": {"substrate": "TiAl", "film": "YIr2", "fit": 1}, "method": "One abrupt interface between two stoichiometric slabs in vacuum, at 0 K, with the film strained to the substrate. Indices are on the axes of each space group's standard setting. Each crystal was relaxed beforehand in r²SCAN+rVV10 in VASP. The learned potential PET-MAD ranked its faces and endings, and with D3 chose the arrangement, and but for magnetic metals and some other magnets set the film's thinning and inner displacements and each slab's far face, which DFT holds as they are. r²SCAN+rVV10 in our DFT code (PAW, 480 eV, dipole correction) relaxed up to 6 Å on each side of the interface, and the same atoms of each slab alone, for up to three pairs of endings. The values are those of the pair with the highest work of separation less the cost of its two cuts, which is the potential's less what the bare slabs gain in DFT.", "check_against_measurements": {"summary": "The works were compared with published values for 30 pairs. The 6 pairs of solid elements, whose values rest on estimated surface energies, were 0.27 J/m² off (root mean square), but the 24 of a metal on a carbide, nitride or boride, mostly measured as liquid drops and then raised by 28% (the median by which the solid metals' calculated surface energies exceed their liquids' measured surface tensions), were 1.3 J/m² too high on average, and their differences hardly beat predicting none (1.15 against 1.26 J/m²). The work functions of 41 faces, nearly all of elements, were 0.31 eV off, and 0.11 eV too low on average. Works between other compounds, and the distance, are unchecked. About a fifth of the library was added after this comparison: most of its magnets, ordered alloys and semimetals, every crystal of over 24 atoms, and those with Pr, Nd or a noble gas.", "properties": {"work of separation": {"bar": "missed, with an error in a change of 1.18 J/m², against a bar of 0.45 and 1.44 for predicting no change", "least_change_taken_as_resolved": "1.45 J/m²"}, "contact potential": {"bar": "missed, with an error in a change of 0.41 eV, against a bar of 0.30 and 0.82 for predicting no change", "least_change_taken_as_resolved": "0.45 eV"}}}, "warnings": ["Nothing tests how far the two crystals would react in time, or whether this interface could be grown. Other faces, endings or oxygen contents can give very different values."], "caution": "Some of these results are doubtful; see the notes after them.", "substrate": {"formula": "TiAl", "space_group": "P4/mmm", "lattice_lengths_A": [2.806, 2.806, 4.061], "face": "(001)", "cells_in_the_ending": 1, "outer_planes_before_relaxing": "Ti, Al at 2.0 Å", "on_the_relaxed_bare_face": "each element's outermost atom lies at a depth of 0.0 Å for Ti and 1.9 Å for Al", "bare_work_function_eV": 4.7}, "film": {"formula": "YIr2", "space_group": "Fd-3m", "lattice_lengths_A": [7.514, 7.514, 7.514], "face": "(111)", "cells_in_the_ending": 1, "outer_planes_before_relaxing": "Ir, Y at 0.5 Å, Ir₃ at 2.2 Å", "on_the_relaxed_bare_face": "each element's outermost atom lies at a depth of 0.0 Å for Ir and 0.4 Å for Y", "note": "The lattice lengths are the unstrained crystal's, and the bare levels the strained film's.", "bare_work_function_eV": 3.56}, "fit": "5 cells of YIr₂(111) on 15 of TiAl(001), with [1-21] along [130], in 118.1 Å² and 180 atoms; the film is strained by +0.2% and −3.6% in the plane and +1.7% along its normal", "values": {"work_of_separation_J_per_m2": 4.25, "shortest_distance_across_A": 2.39, "contact_potential_eV": -1.14}, "standard_errors": {}, "definitions": {"work_of_separation_J_per_m2": "The energy to part the interface into two relaxed slabs, with the film still strained.", "shortest_distance_across_A": "The shortest distance between an atom of the substrate and one of the film.", "contact_potential_eV": "The film's work function less the substrate's, on the bare faces that join."}, "search": ["the learned potential PET-MAD, with D3's dispersion, relaxed 48 placings of 6 pairs of endings, and has a work of separation of 4.47 J/m² for this one", "TiAl ends, before relaxing and in one cell of its face, in Ti, Al at 2.0 Å", "YIr₂ ends, before relaxing and in one cell of its face, in Ir, Y at 0.5 Å, Ir₃ at 2.2 Å"], "other_endings": ["in the same DFT with TiAl ending in Al, Ti at 2.0 Å, which ranks 0.60 J/m² behind: contact potential −0.57 eV and work of separation 3.63 J/m², with a bare work function of 4.13 eV for TiAl and Ir–Al nearest across (its joined cell's furthest atom, of Ir, moved 2.33 Å; less sure, for a rearranged joined cell)", "in the same DFT with YIr₂ ending in Y, Ir at 0.5 Å, Y at 1.1 Å, Ir₃ at 2.7 Å, which ranks 0.98 J/m² behind: contact potential −0.88 eV and work of separation 3.45 J/m², with a bare work function of 3.82 eV for YIr₂ and Ir–Ti nearest across (its joined cell's furthest atom, of Ir, moved 0.87 Å)"], "bonding": "shortest distance across 2.39 Å (Ir–Ti, the film's atom first); contacts within 1.17 times their covalent radii and 0.7 Å of both atoms' shortest: Ir–Ti 17.8 per nm² at 2.39–2.85 Å, Y–Ti 5.9 per nm² at 2.91–3.21 Å", "structure": {"cell_A": [[2.806, 8.419, 0.0], [-14.031, 0.0, 0.0], [0.0, 0.0, 38.4]], "symbols": "Al Ti Al Ti Al Ti Al Ti Al Ti Al Ti Al Ti Al Ti Al Ti Al Ti Al Ti Al Ti Al Ti Al Ti Al Ti Al Ti Al Ti Al Ti Al Ti Al Ti Al Ti Al Ti Al Ti Al Ti Al Ti Al Ti Al Ti Al Ti Al Ti Al Ti Al Ti Al Ti Al Ti Al Ti Al Ti Al Ti Al Ti Al Ti Al Ti Al Ti Al Ti Al Ti Al Ti Al Ti Al Ti Y Ir Ir Ir Y Ir Y Ir Ir Ir Y Ir Y Ir Ir Ir Y Ir Y Ir Ir Ir Y Ir Y Ir Ir Ir Y Ir Y Ir Ir Ir Y Ir Y Ir Ir Ir Y Ir Y Ir Ir Ir Y Ir Y Ir Ir Ir Y Ir Y Ir Ir Ir Y Ir Y Ir Ir Ir Y Ir Y Ir Ir Ir Y Ir Y Ir Ir Ir Y Ir Y Ir Ir Ir Y Ir Y Ir Ir Ir Y Ir", "substrate_atoms": 90, "positions_from_the_learned_potential_A": [[-9.82, 1.4, 6.96], [-11.23, 0.0, 8.88], [-9.82, 1.4, 10.92], [-11.26, 0.04, 12.92], [-9.83, 1.43, 14.98], [-8.51, 8.32, 16.95], [-9.82, 4.21, 6.96], [-11.23, 2.81, 8.88], [-9.82, 4.21, 10.92], [-11.23, 2.84, 12.95], [-9.72, 4.23, 15.02], [-11.19, 2.9, 16.99], [-9.82, 7.02, 6.96], [-11.23, 5.61, 8.88], [-9.82, 7.02, 10.92], [-11.23, 5.63, 12.98], [-9.82, 7.05, 14.95], [-11.09, 5.71, 16.96], [-7.02, 1.4, 6.96], [-8.42, 0.0, 8.88], [-7.02, 1.4, 10.92], [-8.43, 0.0, 12.92], [-7.02, 1.39, 14.94], [-5.71, 8.25, 16.86], [-7.02, 4.21, 6.96], [-8.42, 2.81, 8.88], [-7.02, 4.21, 10.92], [-8.44, 2.79, 12.9], [-6.98, 4.11, 14.84], [-8.32, 2.75, 17.03], [-7.02, 7.02, 6.96], [-8.42, 5.61, 8.88], [-7.02, 7.02, 10.92], [-8.43, 5.61, 12.93], [-7.04, 7.05, 14.82], [-7.7, 5.54, 16.93], [-4.21, 1.4, 6.96], [-5.61, 0.0, 8.88], [-4.21, 1.4, 10.92], [-2.8, 8.41, 12.91], [-4.25, 1.38, 14.93], [-2.84, 8.33, 16.91], [-4.21, 4.21, 6.96], [-5.61, 2.81, 8.88], [-4.21, 4.21, 10.92], [-5.6, 2.78, 12.89], [-4.21, 4.15, 14.86], [-5.55, 3.0, 16.98], [-4.21, 7.02, 6.96], [-5.61, 5.61, 8.88], [-4.21, 7.02, 10.92], [-5.61, 5.6, 12.89], [-4.24, 7.02, 14.87], [-5.48, 6.24, 19.05], [-1.41, 1.4, 6.96], [-2.81, 0.0, 8.88], [-1.4, 1.4, 10.92], [0.0, 8.39, 12.92], [-1.38, 1.39, 14.93], [-2.92, 0.04, 16.99], [-1.41, 4.21, 6.96], [-2.81, 2.81, 8.88], [-1.4, 4.21, 10.92], [-2.77, 2.77, 12.92], [-1.39, 4.24, 14.99], [-2.72, 2.69, 16.83], [-1.41, 7.02, 6.96], [-2.81, 5.61, 8.88], [-1.4, 7.02, 10.92], [-2.81, 5.6, 12.93], [-1.44, 6.98, 14.96], [-3.18, 5.55, 16.92], [-12.63, 1.4, 6.96], [-0.0, 0.0, 8.88], [-12.63, 1.4, 10.92], [-0.02, 0.02, 12.93], [-12.64, 1.44, 14.99], [-0.15, 0.15, 17.07], [1.4, 4.21, 6.96], [-0.0, 2.81, 8.88], [1.4, 4.21, 10.92], [0.03, 2.82, 12.94], [1.41, 4.27, 15.03], [0.04, 2.9, 17.1], [1.4, 7.02, 6.96], [-0.0, 5.61, 8.88], [1.4, 7.02, 10.92], [0.0, 5.61, 12.94], [1.36, 7.02, 15.02], [-0.21, 5.67, 17.18], [-10.45, 7.9, 31.44], [-0.94, 7.05, 29.99], [1.63, 6.2, 29.99], [-1.75, 0.35, 30.01], [-10.46, 7.89, 28.26], [0.58, 7.33, 27.84], [-11.4, 5.07, 27.23], [2.07, 7.59, 25.62], [-9.45, 6.74, 25.61], [0.11, 5.9, 25.61], [-11.4, 5.04, 23.99], [-10.48, 7.87, 23.45], [0.54, 7.29, 22.94], [-8.93, 8.08, 21.36], [-0.33, 0.54, 21.3], [-11.01, 6.42, 21.37], [0.71, 7.21, 19.72], [-12.17, 4.51, 18.68], [-4.27, 1.16, 31.44], [-8.79, 0.32, 29.99], [-3.42, 7.88, 29.99], [-6.8, 2.03, 30.01], [-4.28, 1.16, 28.26], [-7.28, 0.6, 27.84], [-2.42, 6.75, 27.23], [-5.79, 0.86, 25.62], [-3.27, 0.01, 25.61], [-4.94, 7.59, 25.61], [-2.44, 6.76, 23.95], [-4.31, 1.12, 23.42], [-7.31, 0.56, 22.83], [-2.8, 1.39, 21.25], [-5.34, 2.29, 21.34], [-1.91, 8.15, 21.19], [-7.09, 0.84, 19.6], [-2.2, 6.78, 18.75], [-0.35, 4.53, 31.44], [-4.87, 3.68, 29.99], [-2.3, 2.83, 29.99], [-2.87, 5.4, 30.01], [-0.36, 4.53, 28.26], [-3.35, 3.97, 27.84], [-1.3, 1.7, 27.23], [-1.86, 4.22, 25.62], [0.66, 3.37, 25.61], [-3.82, 2.54, 25.61], [-1.31, 1.71, 23.93], [-0.4, 4.48, 23.4], [-3.36, 3.95, 22.86], [1.1, 4.7, 21.28], [-1.43, 5.6, 21.26], [-0.84, 3.07, 20.97], [-3.36, 3.82, 19.62], [-1.39, 1.58, 18.76], [-9.33, 2.85, 31.44], [0.18, 2.0, 29.99], [-11.28, 1.14, 29.99], [-11.85, 3.71, 30.01], [-9.33, 2.84, 28.26], [-12.33, 2.28, 27.84], [-10.28, 0.01, 27.23], [-10.84, 2.54, 25.62], [-8.32, 1.69, 25.61], [-12.8, 0.85, 25.61], [-10.27, 0.02, 23.97], [-9.36, 2.82, 23.39], [-12.35, 2.24, 22.88], [-7.89, 3.18, 21.19], [-10.5, 3.86, 21.17], [-9.77, 1.41, 21.13], [-12.39, 1.78, 19.64], [-7.11, 8.4, 18.89], [-5.4, 6.21, 31.44], [-9.92, 5.37, 29.99], [-7.35, 4.51, 29.99], [-7.92, 7.08, 30.01], [-5.41, 6.21, 28.26], [-8.4, 5.65, 27.84], [-6.35, 3.38, 27.23], [-6.91, 5.91, 25.62], [-4.4, 5.06, 25.61], [-8.87, 4.22, 25.61], [-6.36, 3.38, 23.98], [-5.38, 6.18, 23.38], [-8.41, 5.58, 22.84], [-3.88, 6.49, 21.01], [-6.46, 7.29, 21.22], [-5.86, 4.76, 21.15], [-9.01, 5.82, 19.54], [-6.85, 3.95, 18.78]], "relaxed_positions_A": [[-9.82, 1.4, 6.96], [-11.23, 0.0, 8.88], [-9.82, 1.4, 10.92], [-11.26, 0.05, 12.93], [-9.82, 1.44, 14.98], [-8.48, 8.38, 16.94], [-9.82, 4.21, 6.96], [-11.23, 2.81, 8.88], [-9.82, 4.21, 10.92], [-11.23, 2.84, 12.97], [-9.74, 4.24, 15.01], [-11.19, 2.88, 16.93], [-9.82, 7.02, 6.96], [-11.23, 5.61, 8.88], [-9.82, 7.02, 10.92], [-11.23, 5.63, 12.99], [-9.82, 7.03, 14.98], [-11.14, 5.66, 16.97], [-7.02, 1.4, 6.96], [-8.42, 0.0, 8.88], [-7.02, 1.4, 10.92], [-8.44, 0.01, 12.95], [-7.02, 1.41, 14.97], [-5.71, 8.28, 16.87], [-7.02, 4.21, 6.96], [-8.42, 2.81, 8.88], [-7.02, 4.21, 10.92], [-8.44, 2.8, 12.91], [-6.99, 4.15, 14.86], [-8.3, 2.83, 17.04], [-7.02, 7.02, 6.96], [-8.42, 5.61, 8.88], [-7.02, 7.02, 10.92], [-8.42, 5.62, 12.95], [-7.03, 7.06, 14.85], [-7.88, 5.59, 16.89], [-4.21, 1.4, 6.96], [-5.61, 0.0, 8.88], [-4.21, 1.4, 10.92], [-2.8, 8.43, 12.92], [-4.24, 1.38, 14.93], [-2.81, 8.34, 16.93], [-4.21, 4.21, 6.96], [-5.61, 2.81, 8.88], [-4.21, 4.21, 10.92], [-5.61, 2.79, 12.9], [-4.22, 4.16, 14.85], [-5.55, 3.02, 16.99], [-4.21, 7.02, 6.96], [-5.61, 5.61, 8.88], [-4.21, 7.02, 10.92], [-5.61, 5.61, 12.87], [-4.24, 7.03, 14.88], [-5.53, 6.14, 19.09], [-1.41, 1.4, 6.96], [-2.81, 0.0, 8.88], [-1.4, 1.4, 10.92], [0.01, 8.39, 12.93], [-1.37, 1.38, 14.95], [-2.87, 0.08, 16.98], [-1.41, 4.21, 6.96], [-2.81, 2.81, 8.88], [-1.4, 4.21, 10.92], [-2.78, 2.78, 12.93], [-1.4, 4.24, 14.98], [-2.76, 2.73, 16.79], [-1.41, 7.02, 6.96], [-2.81, 5.61, 8.88], [-1.4, 7.02, 10.92], [-2.82, 5.61, 12.95], [-1.44, 7.0, 14.96], [-3.18, 5.57, 16.91], [-12.63, 1.4, 6.96], [-0.0, 0.0, 8.88], [-12.63, 1.4, 10.92], [-0.01, 0.01, 12.93], [-12.66, 1.45, 15.02], [-0.11, 0.09, 17.12], [1.4, 4.21, 6.96], [-0.0, 2.81, 8.88], [1.4, 4.21, 10.92], [0.02, 2.81, 12.92], [1.38, 4.26, 15.03], [-0.03, 2.85, 17.08], [1.4, 7.02, 6.96], [-0.0, 5.61, 8.88], [1.4, 7.02, 10.92], [-0.01, 5.61, 12.94], [1.36, 7.02, 15.05], [-0.29, 5.69, 17.15], [-10.37, 7.82, 31.45], [-0.86, 6.97, 30.0], [1.71, 6.12, 30.0], [-1.66, 0.27, 30.02], [-10.38, 7.82, 28.28], [0.66, 7.26, 27.85], [-11.32, 4.99, 27.24], [2.15, 7.51, 25.63], [-9.37, 6.66, 25.62], [0.19, 5.83, 25.62], [-11.34, 4.98, 24.02], [-10.41, 7.8, 23.47], [0.6, 7.22, 22.93], [-8.9, 7.99, 21.33], [-0.25, 0.51, 21.35], [-10.98, 6.37, 21.4], [0.71, 7.22, 19.74], [-12.55, 4.44, 18.52], [-4.19, 1.09, 31.45], [-8.71, 0.24, 30.0], [-3.34, 7.8, 30.0], [-6.72, 1.95, 30.02], [-4.2, 1.08, 28.28], [-7.2, 0.52, 27.85], [-2.34, 6.67, 27.24], [-5.71, 0.78, 25.63], [-3.19, -0.07, 25.62], [-4.86, 7.51, 25.62], [-2.37, 6.7, 23.97], [-4.24, 1.06, 23.44], [-7.24, 0.51, 22.83], [-2.74, 1.37, 21.31], [-5.29, 2.23, 21.36], [-1.85, 8.1, 21.19], [-7.07, 0.77, 19.59], [-2.24, 6.77, 18.79], [-0.26, 4.45, 31.45], [-4.78, 3.61, 30.0], [-2.22, 2.75, 30.0], [-2.79, 5.32, 30.02], [-0.27, 4.45, 28.28], [-3.27, 3.89, 27.85], [-1.22, 1.62, 27.24], [-1.78, 4.15, 25.63], [0.74, 3.3, 25.62], [-3.74, 2.46, 25.62], [-1.24, 1.65, 23.96], [-0.29, 4.41, 23.39], [-3.29, 3.89, 22.87], [1.18, 4.63, 21.17], [-1.38, 5.56, 21.29], [-0.8, 3.05, 20.95], [-3.3, 3.8, 19.62], [-1.37, 1.53, 18.8], [-9.24, 2.77, 31.45], [0.27, 1.92, 30.0], [-11.2, 1.07, 30.0], [-11.77, 3.64, 30.02], [-9.25, 2.77, 28.28], [-12.25, 2.2, 27.85], [-10.2, -0.06, 27.24], [-10.76, 2.46, 25.63], [-8.24, 1.61, 25.62], [-12.72, 0.77, 25.62], [-10.2, -0.05, 23.97], [-9.28, 2.74, 23.44], [-12.29, 2.16, 22.88], [-7.86, 3.1, 21.2], [-10.44, 3.82, 21.38], [-9.72, 1.36, 21.09], [-12.32, 1.77, 19.66], [-7.12, 8.22, 18.95], [-5.32, 6.14, 31.45], [-9.84, 5.29, 30.0], [-7.27, 4.43, 30.0], [-7.84, 7.0, 30.02], [-5.32, 6.13, 28.28], [-8.32, 5.57, 27.85], [-6.27, 3.3, 27.24], [-6.83, 5.83, 25.63], [-4.31, 4.98, 25.62], [-8.79, 4.14, 25.62], [-6.28, 3.31, 23.98], [-5.31, 6.11, 23.42], [-8.34, 5.52, 22.87], [-3.85, 6.45, 21.02], [-6.41, 7.24, 21.32], [-5.8, 4.71, 21.21], [-8.94, 5.66, 19.61], [-6.76, 3.86, 18.86]], "largest_force_eV_per_A": 0.04}, "notes_on_the_results": {"warnings": ["The joined cell has rearranged, moving an atom of Ti in TiAl by 2.2 Å and an atom of Ir in YIr₂ by 1.4 Å, and another search could end elsewhere.", "The crystals have begun to react or mix, and the values include that. These atoms have lost at least half of their shortest bonds to their own crystal, and are bonded to the other: 1 Ti of TiAl (from Al to Ir)."]}, "run_times": ["structure search with the learned potential PET-MAD and D3 (180 atoms): 548 s on 16 vCPUs (AMD EPYC).", "r²SCAN+rVV10 relaxation of a slab in our DFT code, 6 runs (90 to 180 atoms): 66 to 2,038 s each on 16 vCPUs (Intel Xeon).", "r²SCAN+rVV10 single point of a slab in our DFT code, 3 runs (180 atoms): 274 to 424 s each on 60 vCPUs (AMD EPYC, Intel Xeon).", "r²SCAN+rVV10 single point of a slab in our DFT code, 3 runs (90 atoms): 165 to 342 s each on 16 vCPUs (Intel Xeon).", "r²SCAN+rVV10 relaxation of a slab in our DFT code (90 atoms): 757 s on 16 vCPUs (Intel Xeon).", "r²SCAN+rVV10 single point of a slab in our DFT code (90 atoms): 742 s on 16 vCPUs (Intel Xeon)."]}